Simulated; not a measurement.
{"formula": "PdTeSe3", "space_group": "P-1", "property": "refractive index and optical absorption", "method": {"name": "r²SCAN+rVV10 by independent particles, moved to HSE06's gap, without excitons, local fields, phonons or spin–orbit coupling", "program": "dft", "known_error": "In our tests on 54 crystals with direct gaps over 1.2 eV, it missed the refractive index measured below the gap by 3% on average, while Abbe numbers were about a quarter too high, and absorption near the edge was often only half the measured."}, "notes": ["The onsets share the error of HSE06's gap. In our tests on nine compounds of Pd, Pt or Ir without moments, none an oxide, fluoride or chloride, HSE06 missed the measured gap by 0.3 eV on average, either way.", "Coordinates of k are in the reciprocal axes of the conventional cell.", "The remaining notes are on the crystal's structure and ground state.", "Without spin–orbit coupling, a narrow gap in r²SCAN+rVV10 of a compound of Sb, Te, Hg or Tl can be too wide as well as too narrow."], "caution": "Some of these results are doubtful; see the notes after them.", "values": {"refractive_index_at_long_wavelengths": 4.14, "electronic_permittivity": 17.1, "refractive_index_at_589_nm": 3.93, "refractive_index_at_589_nm_by_polarisation": {"at 8° from c": 3.17, "at 9° from b": 4.24, "nearly perpendicular to the bc plane": 4.36}, "birefringence_at_long_wavelengths": 0.809, "birefringence_at_589_nm": 1.183, "abbe_number": null, "onset_of_direct_absorption_at_1_per_μm_eV": 0.89, "onset_above_band_gap_eV": 0.32, "onset_of_direct_absorption_at_10_per_μm_eV": 1.09, "direct_absorption_at_589_nm_per_μm": 45, "efficiency_of_an_ideal_solar_cell_0.5_μm_thick_by_direct_absorption_percent": 15.4}, "structure": {"cell": {"a": 5.864, "b": 6.692, "c": 6.877, "alpha": 90.09, "beta": 85.24, "gamma": 86.63}, "sites": [["Pd", "1a", 0, 0, 0], ["Pd", "1b", 0, 0, 0.5], ["Te", "2i", 0.2071, 0.4749, 0.2357], ["Se", "2i", 0.1191, 0.2409, 0.7334], ["Se", "2i", 0.1341, 0.7525, 0.7347], ["Se", "2i", 0.3771, 0.0056, 0.146]], "relaxed_in": "r²SCAN+rVV10", "starting_structure": "a calculated one from the Alexandria database"}, "ground_state": {"method": "r²SCAN+rVV10", "program": "dft", "energy_above_hull_meV_per_atom": 69, "magnetic_order": "none"}, "notes_on_the_results": {"notes": ["Every transition is moved up by 0.36 eV, which makes the least direct gap 0.58 eV, as in HSE06. That is also its band gap, to within 0.02 eV.", "The transition across r²SCAN+rVV10's least direct gap, at the zone-boundary point k = (0.5, 0, 0.5), is weak: its Kane energy 2|p|²/m is 0.17 eV, as a mean over polarisations. The first transition at that point whose mean Kane energy is 1 eV or more lies 1.31 eV higher.", "Direct absorption that is under 1 per μm, but can still matter in a thick piece, begins at the least direct gap of 0.58 eV.", "Some polarisation reaches 1 per μm at 0.62 eV, and at 1.01 eV all of them do, a spread of 0.39 eV. The first polarisation lies at 42° from b and the last at 34° from b, 57° apart. In between, the strongest absorption falls back to 1.0 per μm, at 0.78 eV.", "Up to 8 eV, the mean ε₂, smoothed by 0.1 eV, has peaks of 14 at 1.4 eV and 19 at 2.5 eV.", "Light of 589 nm lies above the direct gap, so the index there is the real part of a complex one, which we haven't tested and which can change fast with the wavelength. The mean index doesn't rise from 656 nm to 486, where it is 4.46 and 3.77, so it has no Abbe number.", "Sunlight (AM1.5G) offers 64.0 mA/cm² above the band gap of 0.57 eV, of which a film 500 nm thick on a mirror, with no reflection at its front, absorbs 56.2. With only the radiative loss of a perfect absorber with that gap, a film's efficiency would be 15.4%. That is as uncertain as the absorption near the edge.", "The shift exceeds the gap that it corrects, so the strength of the absorption near the edge is uncertain. If p, d or f levels of Te form a band edge, spin–orbit coupling mixes them, which can brighten a weak or forbidden transition, though not one that parity forbids, and can shrink the spread between polarisations."]}, "run_times": {"this_property": ["HSE06 single point with band energies, 2 runs (10 atoms, 60 k-points): 35 s (bands at 7 k-points) and 46 s (bands at 10 k-points) on 16 vCPUs (AMD EPYC).", "HSE06 single point (10 atoms, 60 k-points): 25 s on 16 vCPUs (AMD EPYC).", "r²SCAN+rVV10 single point with independent-particle optics (10 atoms, 120 k-points, 60-point k-mesh for the optics, 141 bands, k·p interpolation between the k-points): 31 s on 16 vCPUs (AMD EPYC).", "r²SCAN+rVV10 single point with independent-particle optics (10 atoms, 120 k-points, 1 k-point for the optics, 24 empty bands): 23 s on 16 vCPUs (AMD EPYC).", "Together these used 43 vCPU-minutes."]}}